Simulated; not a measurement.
{"formula": "Ca2Ni3O8", "space_group": "C2/m", "property": "electronic permittivity and Born charges", "method": {"name": "HSE06 perturbation theory, with the ions held, on the structure from r²SCAN+U (U = 2.4 eV on Ni)", "program": "dft", "known_error": "In our tests of HSE06 on 19 crystals without moments, the electronic permittivity was typically 2% from the measured one, and at worst 35% too low."}, "notes": ["The indices and the reflectance, at normal incidence, hold well below the gap and above the vibrations, and the polarisability is by Clausius and Mossotti's relation. A single permittivity is a mean over directions, and the single index and the reflectance follow from the mean electronic permittivity. The principal indices are listed lowest first, and the birefringence is their spread.", "Tensors have x along a and y in the plane of a and b, and a Born tensor is that of the atom at its site's listed position, with a row for each direction of the field. An element's sites are numbered in the structure's order.", "The structure's stability wasn't tested in HSE06.", "The remaining notes are on the crystal's structure and ground state.", "In a compound of low-spin Fe, Co or Ni without moments, the gap in r²SCAN+U can be too wide as well as too narrow."], "caution": "Some of these results are doubtful; see the notes after them.", "structure": {"cell": {"a": 10.895, "b": 5.728, "c": 4.875, "beta": 109.3}, "sites": [["Ca", "4i", 0.2767, 0, 0.8336], ["Ni", "2a", 0, 0, 0], ["Ni", "4h", 0, 0.2528, 0.5], ["O", "4i", 0.0944, 0, 0.3994], ["O", "4i", 0.3989, 0, 0.5386], ["O", "8j", 0.0987, 0.2231, 0.8891]], "relaxed_in": "r²SCAN+U (U = 2.4 eV on Ni)", "starting_structure": "a calculated one from the Materials Project"}, "values": {"electronic_permittivity": 6.11, "refractive_index": 2.47, "principal_refractive_indices": [1.986, 2.65, 2.713], "birefringence": 0.727, "reflectance_below_the_gap": 0.18, "electronic_polarisability_Å3_per_formula_unit": 21.6, "electronic_permittivity_tensor": [[4.26, 0, -0.94], [0, 7.36, 0], [-0.94, 0, 6.7]], "born_charges_e": [{"site": "Ca", "mean": 2.69, "tensor": [[3.47, 0, 0.46], [0, 2.23, 0], [0.63, 0, 2.36]]}, {"site": "Ni1", "mean": 2.84, "tensor": [[2.04, 0, -1.68], [0, 2.38, 0], [-2.59, 0, 4.08]]}, {"site": "Ni2", "mean": 3.07, "tensor": [[0.79, 0, -0.62], [0, 4.9, 0], [-0.15, 0, 3.53]]}, {"site": "O1", "mean": -2.01, "tensor": [[-0.97, 0, 0.36], [0, -2.88, 0], [0.02, 0, -2.18]]}, {"site": "O2", "mean": -1.63, "tensor": [[-1.38, 0, 0.49], [0, -2.74, 0], [0.54, 0, -0.78]]}, {"site": "O3", "mean": -1.77, "tensor": [[-1.47, -0.61, 0.07], [-0.77, -1.35, 0.01], [0.13, 0.53, -2.48]]}]}, "ground_state": {"method": "r²SCAN+U", "program": "dft", "energy_above_hull_meV_per_atom": 29, "magnetic_order": "none"}, "notes_on_the_results": {"notes": ["Where the gap without exact exchange is narrow or closed, as it is here, HSE06's electronic permittivity can be far off.", "The remaining notes are on the crystal's structure and ground state.", "Learned potentials relaxed some other structures of this formula and put them higher, and DFT didn't calculate them, so one may still be lower."]}, "run_times": {"this_property": ["HSE06 single point (13 atoms, 60 k-points): 14 s on 16 vCPUs (AMD EPYC).", "HSE06 DFPT permittivity and Born charges with their ground state (13 atoms, 60 k-points): 18 min on 16 vCPUs (Intel Xeon).", "Together these used 4.8 vCPU-hours."]}}